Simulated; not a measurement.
{"formula": "Sn3(PO4)2", "space_group": "P2_1/c", "property": "elastic stiffness", "method": {"name": "r²SCAN, from the stresses under strains of about 1% with the atoms relaxed, at 0 K", "program": "dft", "known_error": "In our tests of r²SCAN on semiconductors and insulators without moments, the bulk modulus was typically 6% from the measured one (167 crystals), and the shear modulus 4%, mostly too high (57)."}, "notes": ["The constants are the independent ones, in Voigt's notation, with x along a and y in the plane of a and b.", "The first three moduli are a polycrystal's, as Hill's means of Reuss's and Voigt's bounds, and they give the sound speeds and the Debye temperature. The hydrostatic bulk modulus is a single crystal's, in the limit of zero pressure. The minimum conductivity is Cahill's estimate of what vibrations alone would carry in the same solid fully disordered, at high temperature, and isn't the crystal's.", "An elastically stable crystal can still have unstable vibrations.", "The values leave out spin–orbit coupling.", "The remaining notes are on the crystal's structure and ground state.", "The gap in r²SCAN is typically 20 to 30% too narrow, by our tests."], "values": {"bulk_modulus_GPa": 15.6, "shear_modulus_GPa": 12.0, "young_modulus_GPa": 28.6, "poisson_ratio": 0.19, "elastically_stable": true, "elastic_constants_GPa": {"C11": 31.1, "C12": 9.7, "C13": 7.4, "C22": 47.3, "C23": 6.0, "C33": 23.6, "C44": 12.4, "C55": 12.1, "C66": 11.0, "C15": -0.8, "C25": -0.1, "C35": -4.1, "C46": -0.9}, "density_g_per_cm3": 4.03, "hydrostatic_bulk_modulus_GPa": 14.7, "bulk_modulus_bounds_GPa": [14.7, 16.5], "shear_modulus_bounds_GPa": [11.6, 12.4], "universal_anisotropy_index": 0.46, "bulk_over_shear_modulus": 1.3, "young_moduli_along_x_y_z_GPa": [27.4, 43.6, 20.3], "linear_compressibilities_along_x_y_z_per_TPa": [20.2, 12.6, 35.2], "longitudinal_sound_speed_km_per_s": 2.8, "transverse_sound_speed_km_per_s": 1.72, "mean_sound_speed_km_per_s": 1.9, "debye_temperature_K": 219, "minimum_lattice_thermal_conductivity_W_per_m_K": 0.52}, "measured": ["Measured on Sn3(PO4)2 (amorphous): density 3.823 g/cm³ (290 K)."], "structure": {"cell": {"a": 11.161, "b": 4.864, "c": 16.607, "beta": 93.48}, "sites": [["Sn", "4e", 0.0242, 0.2188, 0.3654], ["Sn", "4e", 0.3021, 0.7535, 0.7849], ["Sn", "4e", 0.3563, 0.1278, 0.5368], ["P", "4e", 0.1493, 0.694, 0.4753], ["P", "4e", 0.4775, 0.2197, 0.8515], ["O", "4e", 0.0529, 0.6722, 0.9178], ["O", "4e", 0.1241, 0.7353, 0.5644], ["O", "4e", 0.1505, 0.1165, 0.9542], ["O", "4e", 0.2751, 0.6872, 0.9623], ["O", "4e", 0.3713, 0.1473, 0.3031], ["O", "4e", 0.4, 0.7053, 0.179], ["O", "4e", 0.4556, 0.5917, 0.3513], ["O", "4e", 0.4858, 0.1703, 0.4403]], "relaxed_in": "r²SCAN", "starting_structure": "a measured one from the Crystallography Open Database"}, "ground_state": {"method": "r²SCAN", "program": "dft", "energy_above_hull_meV_per_atom": 0, "magnetic_order": "none"}, "notes_on_the_results": {"notes": ["The remaining notes are on the crystal's structure and ground state.", "An estimate puts this formula's other structure higher. It rests on a stored DFT result in the DFT code's r²SCAN+rVV10, shifted by a fit to the scale of the DFT code's r²SCAN. Only the shift depends on a structure that a learned potential relaxed."]}, "run_times": {"this_property": ["r²SCAN relaxation in a fixed cell for the elastic constants, 9 runs (52 atoms, 24 k-points): from 29 s (3 steps) to 75 s (7 steps) on 16 vCPUs (AMD EPYC), summing to 8.4 min."]}}